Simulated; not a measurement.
{"formula": "Sc6Ge2PTe3", "space_group": "C2/m", "property": "plasma frequency and Fermi velocity", "method": {"name": "r²SCAN", "program": "The DFT code and BoltzTraP2 26.3.1", "known_error": "In our tests on 28 metals, its plasma frequencies missed the measured ones by 13% in the median and were mostly too high, most of all in the magnets Fe and FeSn, at 1.7 and 2.6 times the measured."}, "notes": ["BoltzTraP2 interpolated the bands from 1720 irreducible k-points. The sums over the Fermi surface are at 300 K, without spin–orbit coupling. The plasma frequency is Drude's, unscreened. All electrons are taken to have one mean free path λ, which isn't calculated. Correlations that make electrons heavier are left out."], "values": {"plasma_frequency_eV": 2.86, "rms_fermi_velocity_1e5_m_per_s": 5.47, "resistivity_times_mean_free_path_1e-16_ohm_m2": 33.6, "lowest_plasma_frequency_eV": 2.45, "highest_plasma_frequency_eV": 3.07, "resistivity_times_mean_free_path_along_best_axis_1e-16_ohm_m2": 29.9, "resistivity_times_mean_free_path_along_worst_axis_1e-16_ohm_m2": 41.9}, "structure": {"cell": {"a": 6.897, "b": 11.942, "c": 7.05, "beta": 109.04}, "sites": [["Sc", "4i", 0.2587, 0, 0.7852], ["Sc", "8j", 0.2364, 0.1652, 0.2138], ["Ge", "4g", 0, 0.3334, 0], ["P", "2a", 0, 0, 0], ["Te", "2d", 0, 0.5, 0.5], ["Te", "4h", 0, 0.1676, 0.5]], "relaxed_in": "r²SCAN", "starting_structure": "a calculated one from the Alexandria database"}, "ground_state": {"method": "r²SCAN", "program": "dft", "energy_above_hull_meV_per_atom": 18, "magnetic_order": "none"}, "notes_on_the_results": {"notes": ["The plasma frequency is 3.07 eV along a, 3.02 along b and 2.45 normal to the ab plane, with a root mean square of 2.86. On their own k-mesh, these sums have 0.24 states per eV and atom at the Fermi level.", "The resistivity times λ is 29.9 × 10⁻¹⁶ Ω m² at 2° from a, 31.1 along b and 41.9 at 2° from the normal to the ab plane, with a harmonic mean of 33.6."]}, "run_times": {"this_property": ["r²SCAN single point with band energies, 7 runs (12 atoms, 180 k-points): from 12 s (bands at 84 k-points) to 71 s (bands at 1,720 k-points) on 16 vCPUs (AMD EPYC), summing to 3.0 min.", "BoltzTraP2, band interpolation and Boltzmann transport, 4 runs (12 atoms, 6 bands): from 4 s (84 irreducible k-points) to 14 s (1,720 irreducible k-points) on 4 vCPUs (AMD EPYC), summing to 27 s.", "Together these used 50 vCPU-minutes."]}}